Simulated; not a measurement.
{"property": "binding energies and charge levels of a defect pair", "host": "zinc-blende CdTe", "formula": "CdTe", "space_group": "F-43m", "defect": "As on a site of Te next to Cl on a site of Te", "symbol": "As_Te–Cl_Te", "method": "The defects' values and the gaps are calculated by DFT, and not measured. The main ones are the hybrid HSE06's, with r²SCAN's beside them where those were obtained. The program is the DFT code (and for some runs version 0.2.0), a plane-wave PAW code, at 420 eV, with one mean-value k-point in each supercell. In every functional the cell is held at r²SCAN's lattice, and the host's sites and the distances between them are r²SCAN's. At each charge r²SCAN relaxed many starts in the small cell (sites, bonds made or broken, spins and random moves), and the best of those in the main cell. HSE06 then relaxed the best few at the charges that might be stable, with further starts where a carrier might settle on one atom. Charged cells have Kumagai and Oba's correction (Phys. Rev. B 89, 195205), by our own code, with the static permittivity. Band edges are the perfect crystal's in the same functional, a hybrid's from a coarse mesh plus r²SCAN's change to a fine one, and they aren't shifted to the measured gap. As a check of the size, r²SCAN's lowest structures were relaxed again in the large cell. There is no spin–orbit coupling, dispersion term or vibrational energy. Each run's spin is collinear and fixed. Open shells with no net spin were tried only on dangling bonds in a covalent crystal, or where some moments had turned over by themselves. Holes on separate anions were mostly tried only with parallel spins, so their net spin is undecided.", "known_error": "Against 60 measured levels of pairs, most of them in Si and none a deep one in an oxide, this method's HSE06 missed by 0.09 eV on average and by at most 0.42, so close levels or spins may be in the wrong order, and 14 of the 60 came out metastable or at or beyond a band's edge. Against 18 measured binding energies HSE06 missed by 0.21 eV on average and by at most 0.74, nearly always binding too strongly. Other functionals' values weren't checked against measurements. Levels in wide-gap oxides and nitrides are probably less sure, since they move with the share of exact exchange. The large cell moved about 95% of r²SCAN's levels and bindings by 0.09 eV or less, though it tends to move a layered host's further. Searching 61 defects again, with three times the random moves, found a lower state in HSE06 for 5 of them, by 0.2 to 0.5 eV, and at 7 of 183 stable charges.", "definitions": "The two parts are nearest neighbours of their kinds of site, and an interstitial lies beside its partner or on an atom beside it. A binding energy is the separate parts' energy less the pair's, so it's positive where they attract. At a fixed charge the parts share it in the cheapest way that their counted states allow, which may leave a hole (h⁺) or an electron (e⁻) to the crystal. At a given Fermi level each has its own stable charge, and electrons come and go at that level. A neutral defect is the lowest of its neutral state and its charged ones with their carriers given to the crystal, at the band's edge or self-trapped. Each charge has the lowest sites, shape and spin that were found for it, so a level may join states on unlike sites. Levels are thermodynamic. Stable charges, structures and unlabelled values are HSE06's. A level at or just beyond an edge is of a localised state, and may lie inside the real gap, above all where HSE06's is too narrow. Another functional's values are for the same charges, from its own valence band, and may lie outside its own gap. They're left out where no such state was obtained in it, or its lowest isn't counted. A state isn't counted if a carrier has over 30% of its weight spread on the far half of the atoms, so shallow, hydrogen-like levels are missing, and such a donor or acceptor shows as charged across the gap. Nor is one in which the host breaks down at an extreme charge, by joining its anions with more holes than the parts bring or by further atoms leaving their sites, though most that have a milder charge's shape do count, as do most pairs with v_O at +2. Such states weren't searched in full. A state's energy is its cell's less the perfect cell's, with its electrons exchanged at the valence band's top and no reservoir for its atoms. Its nearest atoms are in Å from its middle. An atom's moment is the spin in its share of the cell, which can be a neighbour's dangling bond's. A small v is a vacancy.", "notes_with_values_in_HSE06_unless_they_name_another_method": ["Some of these results are doubtful; see the notes after them."], "band_gap_eV": {"HSE06": 1.51, "r2SCAN": 1.17}, "binding_energies": {"at_fixed_charge": [{"reaction": "As_Te(+1) + Cl_Te(+1) → As_Te–Cl_Te(+2)", "binding_eV": {"HSE06": 0.14}}, {"reaction": "As_Te(-1) + Cl_Te(+1) → As_Te–Cl_Te(0)", "binding_eV": {"HSE06": 0.38, "r2SCAN": 0.35, "r2SCAN_in_the_large_cell": 0.35}}], "by_fermi_level_in_HSE06": [{"fermi_level": "the valence band's top", "reaction": "As_Te(+1) + Cl_Te(+1) → As_Te–Cl_Te(+2)", "binding_eV": {"HSE06": 0.14}}, {"fermi_level": "mid-gap", "reaction": "As_Te(-1) + Cl_Te(+1) → As_Te–Cl_Te(0)", "binding_eV": {"HSE06": 0.38}}, {"fermi_level": "the conduction band's bottom", "reaction": "As_Te(-1) + Cl_Te(+1) → As_Te–Cl_Te(0)", "binding_eV": {"HSE06": 0.38}}], "between_neutral_defects_in_HSE06": {"binding_eV": {"HSE06": 1.74}, "with_their_carriers_in_the_crystal": ["Cl_Te(+1)"]}}, "stable_charges_in_HSE06": [2, 0], "charge_transition_levels": [{"transition": "(+2/0)", "above_valence_band_eV": {"HSE06": 0.07, "r2SCAN": -0.24, "r2SCAN_in_the_large_cell": -0.25}, "below_conduction_band_in_HSE06_eV": 1.44}], "parts_alone": {"As_Te": {"stable_charges_in_HSE06": [1, -1], "charge_transition_levels": [{"transition": "(+1/-1)", "above_valence_band_eV": {"HSE06": 0.19}, "below_conduction_band_in_HSE06_eV": 1.32}], "levels_of_metastable_charges_between": [{"transition": "(+1/0)", "above_valence_band_eV": {"HSE06": 0.23}, "below_conduction_band_in_HSE06_eV": 1.28}, {"transition": "(0/-1)", "above_valence_band_eV": {"HSE06": 0.15}, "below_conduction_band_in_HSE06_eV": 1.36}]}, "Cl_Te": {"stable_charges_in_HSE06": [1], "charge_transition_levels": []}}, "states": [{"method": "HSE06", "charge": 2, "stable_for_fermi_levels_eV": [0.0, 0.07], "net_spin_μB": 0, "structure": "One Te lies between the sites, with 1 As at 2.66 Å and 3 Cd at 2.83 to 3.09 Å. One Cl lies 0.32 Å from a 4-fold site of Te, with 3 Cd at 2.70 to 2.79 Å. One As lies between the sites, with 3 Cd at 2.62 to 2.68 Å and 1 Te at 2.66 Å. A 4-fold site of Te is empty, 1.07 Å from the Te, 4.86 Å from the Cl and 3.65 Å from the As. A 4-fold site of Te is empty, 3.71 Å from the Te, 4.87 Å from the Cl and 1.11 Å from the As. The two empty sites are 4.64 Å apart.", "energy_eV": {"HSE06": 8031.736}, "of_which_Kumagai_Oba_correction_eV": 0.255, "nearest_atoms": ["Te -1.31 0.38 0.60", "Cl 1.47 -2.52 1.47", "As 0.57 0.41 -1.29", "Cd -0.01 2.89 -0.67", "Cd 2.72 -0.75 -0.29", "Cd -0.43 -0.79 -3.47", "Cd -0.20 -0.92 2.85", "Cd 3.02 -4.14 3.00", "Cd -3.62 -0.96 -0.51", "Cd -3.99 2.89 3.22", "Cd 3.27 2.91 -4.04", "Cd -0.69 -4.46 -0.70"], "next_state_found": {"method": "HSE06", "higher_by_eV": {"HSE06": 0.32}, "net_spin_μB": 0, "structure": "One As lies between the sites, with 3 Cd at 2.59 to 2.70 Å and 1 Te at 2.68 Å. One Cl lies 0.40 Å from a 4-fold site of Te, with 3 Cd at 2.62 to 2.86 Å. A 4-fold site of Te is empty, 1.05 Å from the As and 4.74 Å from the Cl. Those two atoms are 4.58 Å apart. Of the host's other atoms, these have drawn apart: Cd–Te from 2.84 to 4.36 Å."}}, {"method": "HSE06", "charge": 0, "stable_for_fermi_levels_eV": [0.07, 1.51], "net_spin_μB": 0, "structure": "One Cl lies 0.36 Å from a 4-fold site of Te, with 3 Cd at 2.77 to 2.80 Å. One As lies on a 4-fold site of Te, with 4 Cd at 2.54 to 2.60 Å. Those two atoms are 4.99 Å apart.", "energy_eV": {"HSE06": 8031.877}, "of_which_Kumagai_Oba_correction_eV": 0, "nearest_atoms": ["Cl 0.08 1.76 1.76", "As -0.08 -1.76 -1.76", "Cd -1.89 -0.50 -0.50", "Cd 1.36 -3.26 -0.21", "Cd 1.36 -0.21 -3.26", "Cd -1.61 -3.25 -3.25", "Cd -1.74 3.24 3.24", "Cd 1.58 -0.08 3.23", "Cd 1.58 3.24 -0.08"]}], "search": {"charges_tried": [-2, -1, 0, 1, 2, 3, 4], "r2SCAN_relaxations_in_the_small_cell": 342, "r2SCAN_relaxations_in_the_main_cell": 46, "HSE06_relaxations": 6}, "host_crystal": {"lattice": "relaxed in r²SCAN", "primitive_cell_Å": ["3.2787 -3.2787 0.0000", "-3.2787 0.0000 -3.2787", "3.2787 3.2787 0.0000"], "atoms_Å": ["Cd 0.0000 0.0000 0.0000", "Te 1.6394 -1.6394 -1.6393"], "static_permittivity_in_r2SCAN_xx_yy_zz": [10.7, 10.7, 10.7], "supercells": {"small": {"atoms": 64, "nearest_image_Å": 13.1}, "main": {"atoms": 216, "nearest_image_Å": 19.7, "matrix": [[-3, -6, -3], [-3, 0, 3], [-3, 0, -3]], "k_point": [0.23, -0.23, -0.25]}, "large": {"atoms": 304, "nearest_image_Å": 24.1}}}, "notes_on_the_results": {"notes_with_values_in_HSE06_unless_they_name_another_method": ["As_Te–Cl_Te(+2) has more of the host's atoms off their sites than at 0, so its further carriers may be held by the rearranged host as much as by the defect.", "For As_Te–Cl_Te(+1), 2 of 2 relaxations in HSE06 gave no result, so a lower state may be missing.", "As_Te(+1) has more of the host's atoms off their sites than at -1, so its further carriers may be held by the rearranged host as much as by the defect."]}, "run_times": ["search of many r²SCAN relaxations, four at a time, in the small cell, 11 runs (64 atoms): 2,563 to 5,098 s each on 16 vCPUs (AMD EPYC).", "r²SCAN relaxation, in the main cell, 47 runs: 7 to 54 s each on one H100.", "HSE06 band edges, in the primitive cell (2 atoms): 16 s on 32 vCPUs (AMD EPYC).", "r²SCAN band edges, in the primitive cell, 2 runs (2 atoms): 8 to 29 s each on 32 vCPUs (AMD EPYC).", "HSE06 relaxation, in the main cell, 5 runs: 29 to 42 s each on one H100.", "HSE06 relaxation, in the main cell, which ended unfinished, 2 runs: 243 to 273 s each on 16 vCPUs (AMD EPYC).", "HSE06 run in the DFT code that was repeated with more memory, which ended unfinished, 2 runs: 923 to 5,094 s each on 60 vCPUs (Intel Xeon).", "r²SCAN relaxation, in the large cell, 3 runs: 12 to 24 s each on one H100."]}